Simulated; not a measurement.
{"formula": "BaCuSe2", "space_group": "P4/nmm", "property": "band gap", "method": {"name": "HSE06, without phonons or spin–orbit coupling", "program": "dft", "known_error": "In our tests HSE06 closed several narrow gaps, of up to 0.3 eV, and an optical one of 0.75 eV. A zero can also be false where the real crystal has a lower symmetry."}, "notes": ["The calculation keeps the crystal's symmetry, so it could miss a gap that needs orbitals or charges to order, or atoms to pair."], "structure": {"origin_choice": 2, "cell": {"a": 4.616, "c": 9.422}, "sites": [["Ba", "2c", 0.25, 0.25, 0.2998], ["Cu", "2c", 0.25, 0.25, 0.8977], ["Se", "2a", 0.75, 0.25, 0], ["Se", "2c", 0.25, 0.25, 0.6437]], "relaxed_in": "r²SCAN+rVV10", "starting_structure": "a calculated one, made by putting other elements into a structure from the Materials Project or the Crystallography Open Database and relaxing it with the learned potential PET-OMat"}, "values": {"band_gap_eV": 0.0}, "ground_state": {"method": "r²SCAN+rVV10", "program": "dft", "energy_above_hull_meV_per_atom": 0, "band_gap_eV": 0.0, "magnetic_order": "none"}, "run_times": {"this_property": ["HSE06 single point with band energies (8 atoms, 64 k-points, bands at 3 k-points): 56 s on 16 vCPUs (AMD EPYC).", "HSE06 single point (8 atoms, 64 k-points): 31 s on 16 vCPUs (AMD EPYC).", "Together these used 23 vCPU-minutes."]}}